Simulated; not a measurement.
{"property": "migration barrier of a dopant or an impurity", "host": "Pt", "host_structure": "fcc", "guest": "Al", "defect": "Al on a site of Pt, paired with a vacancy of Pt", "definition": "The highest point of the lowest path that was found on which the guest can travel without end in at least one direction, counted from the defect's lowest form (a form is a relaxed local minimum). As for diffusion in equilibrium, the path needn't pass through that form, though a guest that starts there has to get out of it first. Only paths on which the vacancy stays within 4.0 Å of the guest's site count, so the path has any way that the vacancy needs round the guest as well as their exchange. It leaves out the energy to form the vacancy.", "method": "Plane-wave PAW DFT in our DFT code, on the host's r²SCAN lattice, with the supercell fixed and all atoms free. Forms were relaxed from many starts and joined by climbing-image elastic bands, in r²SCAN at 420 eV, in 108 sites with 2×2×2 k-points. In all it took 7 relaxations and 9 bands in r²SCAN. r²SCAN's barrier is from single points on the deciding structures, at 520 eV with 4×4×4 k-points. It has no spin polarisation. There is no zero-point, thermal, spin–orbit or added dispersion term.", "known_errors": "r²SCAN missed 10 measured activation energies of solutes in Cu and Al by 0.23 eV on average (at worst 0.56 too low). No other host was checked. The search can miss a lower form or path. A second one, with other random starts and twice the effort, moved 3 of 97 barriers by over 0.1 eV. VASP, on the same structures, came within 0.02 eV of 18 r²SCAN barriers of closed-shell defects in hosts with a gap, on average, and 0.11 at worst.", "migration_barrier_eV": {"r2SCAN": 1.11}, "r2SCAN_barrier_is_for_travel": "in all three dimensions", "highest_hop_in_which_the_guest_moves": {"top_over_the_lowest_form_eV": {"r2SCAN": 0.66}, "top_over_its_own_lower_end_in_r2SCAN_as_relaxed_eV": 0.6}, "diffusion_by_thermal_vacancies": {"about": "The activation energy is the formation energy, less the binding (positive if they attract), plus the migration barrier, all in r²SCAN.", "r2SCAN_vacancy_formation_eV": 0.58, "r2SCAN_binding_of_the_lowest_pair_eV": 0.0, "r2SCAN_activation_energy_eV": 1.69}, "directions": {"about": "These are r²SCAN's as relaxed, and those by extent count from form A. Directions and planes are in the conventional cell, and stand for their equivalents, which together may span more dimensions than one path does. All but the lowest had a lighter search, and so are upper bounds.", "r2SCAN_barriers_by_extent_of_travel_eV": {"in all three dimensions": 1.2}}, "path": {"about": "Structures and energies here are r²SCAN's as relaxed, before the final single points, and energies count from form A. A letter stands for all of a form's copies by symmetry, and a hop may be taken either way. Up to five of the lowest forms are listed, with those on the path. Other atoms than those named may lie well off their sites.", "forms": {"A": {"r2SCAN_energy_eV": 0.0, "is": "Al on a site of Pt, with a site of Pt empty 3.9 Å from its own. Nearest to the guest are 12 Pt at 2.72 to 2.75 Å."}, "B": {"r2SCAN_energy_eV": 0.02, "is": "Al on a site of Pt, with a site of Pt empty 2.8 Å from its own. Nearest to the guest are 11 Pt at 2.66 to 2.77 Å."}}, "hops": [{"hop": 1, "between": ["B", "B"], "largest_moves": "Pt by 2.6 Å", "r2SCAN_energies_along_it_eV": [0.02, 0.28, 0.87, 1.2, 0.91, 0.25, 0.02], "is_the_highest": true}, {"hop": 2, "between": ["B", "B"], "largest_moves": "Al by 2.7 Å", "r2SCAN_energies_along_it_eV": [0.02, 0.18, 0.51, 0.62, 0.51, 0.18, 0.02]}], "a_sequence_of_hops_that_repeats": [1, 2], "at_the_highest_saddle": "Nearest to the guest are 11 Pt at 2.40 to 2.93 Å.", "r2SCAN_top_of_the_lowest_path_found_that_passes_through_A_as_relaxed_eV": 1.47}, "r2SCAN_as_relaxed_by_sites_in_the_supercell_eV": {"108": 1.2}, "structures": {"about": "The cells are the host's r²SCAN ones. The atoms are those within 4.5 Å of the guest, in Å from it, as r²SCAN relaxed them. The saddle needn't lie beside the lowest form.", "space_group": "Fm-3m (225)", "conventional_cell_ang": [[3.94, 0.0, 0.0], [0.0, 3.94, 0.0], [0.0, 0.0, 3.94]], "supercell_ang": [[0.0, 0.0, 11.82], [11.82, 0.0, 0.0], [0.0, 11.82, 0.0]], "lowest_form": ["Al 0.00 0.00 0.00", "Pt 0.00 1.92 1.92", "Pt 0.00 1.92 -1.92", "Pt 0.00 -1.92 -1.92", "Pt 0.00 -1.92 1.92", "Pt -1.97 -1.89 0.00", "Pt -1.97 0.00 1.89", "Pt -1.97 1.89 0.00", "Pt -1.97 0.00 -1.90", "Pt 1.96 0.00 1.94", "Pt 1.96 -1.94 0.00", "Pt 1.96 0.00 -1.94", "Pt 1.96 1.94 0.00", "Pt 0.02 0.00 3.95", "Pt 0.02 -3.95 0.00", "Pt 0.02 3.95 0.00", "Pt 0.02 0.00 -3.95", "Pt 3.99 0.00 0.00"], "highest_saddle": ["Al 0.00 0.00 0.00", "Pt 2.06 0.87 0.87", "Pt -1.70 0.07 -1.91", "Pt -1.70 -1.91 0.07", "Pt 0.29 -1.85 -1.85", "Pt -1.71 2.02 0.07", "Pt -1.71 0.07 2.02", "Pt 0.29 2.00 -1.80", "Pt 0.29 -1.80 2.00", "Pt 2.22 0.12 -1.80", "Pt 2.22 -1.80 0.12", "Pt 0.15 2.07 2.07", "Pt -3.69 0.06 0.06", "Pt 0.27 0.08 -3.86", "Pt 0.27 -3.86 0.08", "Pt 0.28 3.96 0.09", "Pt 0.28 0.09 3.96", "Pt 4.33 0.04 0.04"]}, "warnings_in_any_run_including_those_set_aside": {"cutoff_below_recommended": "The cutoff of 420 eV is below the recommended 500 eV."}, "run_times": ["a stretch of the search, which is many r²SCAN relaxations and elastic bands, in our DFT code, 2 runs (107 atoms): 1,823 to 6,780 s each on 16 vCPUs (AMD EPYC).", "r²SCAN single point, at the higher cutoff and on the finer mesh, in our DFT code, 4 runs (107 atoms): 556 to 814 s each on 16 vCPUs (AMD EPYC).", "r²SCAN relaxation and single point of a cell without the pair, in our DFT code, 3 runs (107 to 108 atoms): 673 to 891 s each on 16 vCPUs (AMD EPYC)."]}